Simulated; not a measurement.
{"formula": "Sr2AgZrSe5", "space_group": "Cmc2_1", "property": "plasma frequency and Fermi velocity", "method": {"name": "r²SCAN+rVV10", "program": "The DFT code and BoltzTraP2 26.3.1", "known_error": "In our tests on 28 metals, its plasma frequencies missed the measured ones by 13% in the median and were mostly too high, most of all in the magnets Fe and FeSn, at 1.7 and 2.6 times the measured."}, "notes": ["BoltzTraP2 interpolated the bands from 1546 irreducible k-points. The sums over the Fermi surface are at 300 K, without spin–orbit coupling. The plasma frequency is Drude's, unscreened. All electrons are taken to have one mean free path λ, which isn't calculated. Correlations that make electrons heavier are left out."], "values": {"plasma_frequency_eV": 1.64, "rms_fermi_velocity_1e5_m_per_s": 2.61, "resistivity_times_mean_free_path_1e-16_ohm_m2": 50.3, "lowest_plasma_frequency_eV": 0.6, "highest_plasma_frequency_eV": 2.11, "resistivity_times_mean_free_path_along_best_axis_1e-16_ohm_m2": 33.1, "resistivity_times_mean_free_path_along_worst_axis_1e-16_ohm_m2": 334}, "structure": {"cell": {"a": 4.018, "b": 18.007, "c": 12.721}, "sites": [["Ag", "4a", 0, 0.0542, 0], ["Sr", "4a", 0, 0.3742, 0.1186], ["Sr", "4a", 0, 0.3851, 0.7531], ["Zr", "4a", 0, 0.2985, 0.4229], ["Se", "4a", 0, 0.0049, 0.6795], ["Se", "4a", 0, 0.1505, 0.4326], ["Se", "4a", 0, 0.1981, 0.0715], ["Se", "4a", 0, 0.2101, 0.7787], ["Se", "4a", 0, 0.4492, 0.3806]], "relaxed_in": "r²SCAN+rVV10", "starting_structure": "a calculated one from the Alexandria database"}, "ground_state": {"method": "r²SCAN+rVV10", "program": "dft", "energy_above_hull_meV_per_atom": 83, "magnetic_order": "none"}, "notes_on_the_results": {"notes": ["The plasma frequency is 2.11 eV along a, 1.81 along c and 0.60 along b, with a root mean square of 1.64. On their own k-mesh, these sums have 0.39 states per eV and atom at the Fermi level.", "The resistivity times λ is 33.1 × 10⁻¹⁶ Ω m² along a, 37.8 along c and 334 along b, with a harmonic mean of 50.3."]}, "run_times": {"this_property": ["r²SCAN+rVV10 single point with band energies, 10 runs (18 atoms, 120 k-points): from 29 s (bands at 48 k-points) to 4.4 min (bands at 320 k-points) on 16 vCPUs (Intel Xeon), summing to 26 min.", "BoltzTraP2, band interpolation and Boltzmann transport, 5 runs (18 atoms): from 2 s (6 bands, 234 irreducible k-points) to 17 s (6 bands, 1,546 irreducible k-points) on 4 vCPUs (Intel Xeon), summing to 30 s.", "Together these used 7.0 vCPU-hours."]}}